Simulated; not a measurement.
{"formula": "Pb3Cr2(PO4)4", "space_group": "P2_1/c", "property": "relaxed structure and formation energy", "method": {"name": "r²SCAN+U (U = 1 eV on Cr)", "program": "dft", "known_error": "On oxides and halides with a U in our tests, it missed measured formation enthalpies by 0.03 eV per atom and volumes by 1% on average. Its competing phases and elements may have used any of our builds. Put on one zero, their energies agreed within 0.13 meV per atom in nine of ten, but about one magnetic run in fifty ended in another state."}, "notes": ["A learned potential took the relaxation's first steps, and DFT finished it. No distortion of lower symmetry was looked for, except any that an order of spins or orbitals brings, so the crystal may be unstable against one.", "The values with spin–orbit coupling rest on a further run, with no atom moved and the spins started along c. All the others leave it out. In our tests on four compounds of Pb, formation energies lay 0.12 eV per atom below measured enthalpies on average without the coupling, and 0.03 below with it.", "The hull is built from a list of measured and predicted phases of these elements, in the same method. Most of those were relaxed by a learned potential and then loosely by DFT, which in a few left the potential's cell as it was.", "The energies of the metals with a U, and of O₂, F₂ and Cl₂, each have a shift that is fitted to measured formation enthalpies.", "A label such as Pb1 counts that element's sites, in the structure's order.", "The formation energy is relative to fcc Pb, Cr's fitted energy, black P (measured enthalpies usually start from red P or else from white P, which lies higher) and O₂'s fitted energy.", "In our tests on oxides, the gap in r²SCAN with a U missed measured ones by 0.5 eV on average, and was about as often too wide as too narrow.", "r²SCAN+U can choose the wrong magnetic order, or give one to a crystal that really has none."], "values": {"formation_energy_eV_per_atom": -2.336, "energy_above_hull_meV_per_atom": 0, "band_gap_eV": 3.37, "gap_is_direct": false, "least_direct_gap_eV": 3.42, "density_g_per_cm3": 5.47, "volume_Å3_per_atom": 13.42, "magnetic_order": "antiferromagnetic", "kind_of_order_is_decided_in_this_method": true, "net_moment_μB_per_formula_unit": 0.0, "formation_energy_with_spin_orbit_eV_per_atom": -2.294, "band_gap_with_spin_orbit_eV": 3.34, "dimensions_of_bonding": 3, "is_polar": false, "nearest_neighbours_Å": {"P–O": 1.52, "Cr–O": 1.96, "Pb–O": 2.41}, "neighbours": {"Pb1": "8 O at 2.54 to 2.71 Å [distorted PbO₈ cube]", "Pb2": "5 O (4 at 2.41 to 2.51 and 1 at 2.93 Å) [1 more O at 3.07 Å]", "Cr": "6 O (1 at 1.96, 1 at 1.97 and 4 at 2.00 Å) [CrO₆ octahedron, angles 80 to 99°]", "P1 and P2": "4 O at 1.52 to 1.56 Å", "O1, O2 and O4": "1 P at 1.53 to 1.55 Å, 1 Cr at 1.97 to 2.00 Å (P–O–Cr 133 to 142°) and 1 Pb at 2.66 to 2.93 Å", "O3 and O5": "1 P at 1.53 to 1.54 Å and 2 Pb at 2.42 to 2.55 Å", "O6 and O8": "1 P at 1.55 to 1.56 Å, 1 Cr at 2.00 Å (P–O–Cr 136 to 141°) and 1 Pb at 2.41 to 2.51 Å", "O7": "1 P at 1.52 Å and 1 Cr at 1.96 Å (P–O–Cr 144°)"}, "shortest_distances_of_other_pairs_Å": {"Pb–P": 3.14, "Pb–Pb": 3.69, "Pb–Cr": 3.79}, "lowest_mixture_of_other_formulas": [{"formula": "PbCr2(P2O7)2", "space_group": "P-1", "share_of_atoms": 0.504, "formation_energy_eV_per_atom": -2.424, "structure_is_by_analogy": true}, {"formula": "Pb3(PO4)2", "space_group": "C2/c", "share_of_atoms": 0.416, "formation_energy_eV_per_atom": -2.159, "structure_is_from": "the Materials Project"}, {"formula": "Cr2O3", "space_group": "R-3c", "share_of_atoms": 0.08, "formation_energy_eV_per_atom": -2.375, "structure_is_from": "the Materials Project"}], "energy_above_that_mixture_meV_per_atom": -26}, "measured": ["Measured at an unlisted temperature: a = 8.934 Å, b = 8.968 Å, c = 9.249 Å and β = 116.74° (Mao et al., Journal of Materials Chemistry, 2009; COD 7201060). The relaxed volume is 1.4% larger. In the measured cell, the relaxed fractional coordinates put every atom within 0.05 Å of its measured place.", "Measured: volume 13.24 Å³/atom (293 K, diffraction)."], "structure": {"cell": {"a": 8.97, "b": 9.004, "c": 9.311, "beta": 116.79}, "sites": [["Pb", "2a", 0, 0, 0], ["Pb", "4e", 0.2996, 0.2069, 0.5289], ["Cr", "4e", 0.248, 0.631, 0.2447], ["P", "4e", 0.0193, 0.6381, 0.8441], ["P", "4e", 0.4251, 0.5894, 0.6403], ["O", "4e", 0.0803, 0.0033, 0.7574], ["O", "4e", 0.0939, 0.7053, 0.7371], ["O", "4e", 0.1001, 0.2478, 0.6343], ["O", "4e", 0.1563, 0.5894, 0.0086], ["O", "4e", 0.3133, 0.0428, 0.1281], ["O", "4e", 0.3881, 0.0461, 0.7592], ["O", "4e", 0.3914, 0.6507, 0.4764], ["O", "4e", 0.4096, 0.7171, 0.7439]], "relaxed_in": "r²SCAN+U (U = 1 eV on Cr)", "before_relaxation": {"source": "a measured one from the Crystallography Open Database", "space_group": "P2_1/c", "cell": {"a": 8.934, "b": 8.968, "c": 9.249, "beta": 116.74}, "sites": [["Pb", "2a", 0, 0, 0], ["Pb", "4e", 0.2994, 0.207, 0.5265], ["Cr", "4e", 0.2475, 0.6307, 0.2447], ["P", "4e", 0.0196, 0.6376, 0.8447], ["P", "4e", 0.4256, 0.5897, 0.6418], ["O", "4e", 0.0831, 0.0049, 0.7568], ["O", "4e", 0.0943, 0.7062, 0.739], ["O", "4e", 0.1034, 0.2453, 0.6349], ["O", "4e", 0.1615, 0.5919, 0.0126], ["O", "4e", 0.3141, 0.0407, 0.1301], ["O", "4e", 0.3881, 0.0447, 0.7582], ["O", "4e", 0.39, 0.6491, 0.4791], ["O", "4e", 0.4097, 0.7168, 0.7438]]}}, "notes_on_the_results": {"notes": ["Through its 8 O, Pb1 shares edges with 2 Pb and 2 P, and corners with 4 Cr and 4 P. Through its 5 O, Pb2 shares edges with 1 Pb, 1 Cr and 1 P, and corners with 1 Cr and 3 P. Through its 6 O, Cr shares an edge with 1 Pb, and corners with 3 Pb and 6 P. Through its 4 O, P1 shares an edge with 1 Pb, and corners with 3 Pb and 3 Cr. Through its 4 O, P2 shares an edge with 1 Pb, and corners with 2 Pb and 3 Cr.", "Another structure of this formula, in space group P4_12_12, lies 1 meV per atom below the crystal, which counts as a tie, and has nearly the same volume.", "Occupations of the d shells' natural orbitals, out of 1 for each spin, with U = 1 eV on Cr: Cr, majority 0.98 × 3, 0.27 × 2 and minority 0.22 × 2, 0.08 × 3.", "The band gap is indirect, from Γ to the zone-boundary point k = (0, 0, 0.5). The least direct gap lies at Γ. Here k is in the reciprocal axes of the conventional cell."]}, "run_times": {"relaxation_and_ground_state": ["The learned potential PET-OMat, first guess at the structure, which DFT may not use (50 atoms): 14 s on 4 vCPUs (AMD EPYC).", "r²SCAN+U single point, 21 runs: from 11 s (50 atoms, 16 k-points, light settings) to 91 s (50 atoms, 60 k-points, spin-polarised) on 16 vCPUs, summing to 11 min.", "r²SCAN+U relaxation (50 atoms, 16 k-points, spin-polarised, 7 steps): 40 s on 16 vCPUs (AMD EPYC).", "r²SCAN+U single point with band energies, 3 runs (50 atoms, spin-polarised): from 32 s (12 k-points, bands at 18 k-points) to 2.6 min (60 k-points, bands at 95 k-points) on 16 vCPUs, summing to 4.4 min.", "r²SCAN+U+SOC single point with band energies (50 atoms, 12 k-points, bands at 18 k-points): 1.7 min on 16 vCPUs (AMD EPYC).", "Together these used 4.8 vCPU-hours."]}}